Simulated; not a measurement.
{"formula": "Mn3Rh4Ge", "space_group": "I4/mmm", "property": "plasma frequency and Fermi velocity", "method": {"name": "r²SCAN", "program": "The DFT code and BoltzTraP2 26.3.1", "known_error": "In our tests on 28 metals, its plasma frequencies missed the measured ones by 13% in the median and were mostly too high, most of all in the magnets Fe and FeSn, at 1.7 and 2.6 times the measured."}, "notes": ["BoltzTraP2 interpolated the bands from 1183 irreducible k-points. The sums over the Fermi surface are at 300 K, without spin–orbit coupling. The plasma frequency is Drude's, unscreened. All electrons are taken to have one mean free path λ, which isn't calculated. Correlations that make electrons heavier are left out.", "These are the figures of the magnetic order that is given, and can change much with that order.", "The remaining notes are on the crystal's structure and ground state.", "r²SCAN can give a metal moments that are too large, or that the real one lacks, and can choose the wrong order.", "r²SCAN's large moments on Mn made several metals' volumes over 5% too large in our tests."], "structure": {"cell": {"a": 4.273, "c": 12.127}, "sites": [["Mn", "2a", 0, 0, 0], ["Mn", "4e", 0, 0, 0.2494], ["Rh", "8g", 0, 0.5, 0.1221], ["Ge", "2b", 0, 0, 0.5]], "relaxed_in": "r²SCAN", "starting_structure": "a calculated one from the Alexandria database"}, "values": {"plasma_frequency_eV": 3.76, "rms_fermi_velocity_1e5_m_per_s": 3.81, "resistivity_times_mean_free_path_1e-16_ohm_m2": 15.9, "lowest_plasma_frequency_eV": 3.48, "highest_plasma_frequency_eV": 3.89, "resistivity_times_mean_free_path_along_best_axis_1e-16_ohm_m2": 15.6, "resistivity_times_mean_free_path_along_worst_axis_1e-16_ohm_m2": 16.4, "spin_polarisation_of_current_percent": 29}, "ground_state": {"method": "r²SCAN", "program": "dft", "energy_above_hull_meV_per_atom": 3, "magnetic_order": "ferromagnetic"}, "notes_on_the_results": {"notes": ["The plasma frequency is 3.89 eV in the ab plane and 3.48 along c, with a root mean square of 3.76.", "The resistivity times λ is 15.6 × 10⁻¹⁶ Ω m² in the ab plane and 16.4 along c, with a harmonic mean of 15.9.", "The mean plasma frequency is 3.02 eV for the majority spin and 2.25 eV for the minority spin, which add in squares. In these sums the two spins have 0.40 and 0.11 states per eV and atom, with root-mean-square velocities of 3.45 and 4.86 × 10⁵ m/s. With one relaxation time, the current's spin polarisation is 29%, in favour of the majority spin."]}, "run_times": {"this_property": ["r²SCAN single point with band energies, 9 runs (8 atoms, 800 k-points, spin-polarised): from 11 s (bands at 87 k-points) to 30 s (bands at 320 k-points) on 16 vCPUs (AMD EPYC), summing to 3.1 min.", "BoltzTraP2, band interpolation and Boltzmann transport, 4 runs (8 atoms, 15 bands): from 10 s (180 irreducible k-points) to 21 s (1,183 irreducible k-points) on 4 vCPUs (AMD EPYC), summing to 56 s.", "Together these used 54 vCPU-minutes."]}}